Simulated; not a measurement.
{"formula": "Mg2Sn", "space_group": "Fm-3m", "property": "the electronic and static permittivities, Born charges and optical vibrations at Γ", "method": {"name": "a repeat of the dielectric response, starting from the crystal as relaxed in r²SCAN", "program": "VASP 6.6.1", "run_in": "r²SCAN", "the_first_calculation_was_run_in": "r²SCAN", "as_run": ["VASP calculated the response to a field from finite fields, and the vibrations at Γ from displacements in r²SCAN, for the crystal as our DFT code relaxed it."], "by_quantity": ["birefringence: r²SCAN, of the electrons alone, at long wavelengths; in size", "refractive index: r²SCAN, of the electrons alone, at long wavelengths"], "the_first_calculation_in_general": "Perturbation theory gives the electronic permittivity and, except in most magnets, the Born charges. Where it can't take the ground state's functional, another stands in. Harmonic vibrations give the ions' part. Against measurements, r²SCAN's electronic permittivity was typically 5% off (HSE06's 2%), at worst 31% high or 66% low, and the top frequency 3%. Across 120 crystals, r²SCAN's static permittivity was typically 4% off below 20, and 21% above. Our DFT code gives the electrons' response and force constants. A repeat uses VASP. Our own scripts take slopes where runs give only forces or Berry phases, impose symmetry and sum rules, find the modes, and apply Gonze and Lee's formulas.", "caveats": ["VASP's response to a field is on a fixed k-mesh, and unlike our DFT code's has no test of its own error."]}, "notes": ["VASP calculated the response to a field from finite fields, and the vibrations at Γ from displacements in r²SCAN, for the crystal as our DFT code relaxed it.", "VASP's response to a field is on a fixed k-mesh, and unlike our DFT code's has no test of its own error. We set its finite fields up to 2.5 times as strong as those from which VASP warns of tunnelling."], "structure": {"cell": {"a": 6.761}, "sites": [["Mg", "8c", 0.25, 0.25, 0.25], ["Sn", "4a", 0, 0, 0]], "relaxed_in": "r²SCAN", "starting_structure": "a measured one from the Crystallography Open Database"}, "values": {"electronic_permittivity": 14.69, "static_permittivity": 21.6, "refractive_index": 3.833, "birefringence": 0, "lowest_optical_vibration_at_Γ_in_cm⁻¹": 192, "highest_vibration_at_Γ_without_the_longitudinal_shift_in_cm⁻¹": 224, "highest_vibration_at_Γ_with_the_longitudinal_shift_in_cm⁻¹": 234}, "notes_on_the_results": {"notes": ["Electronic permittivity ε∞, with the ions held: 14.69. Well below the gap and above the vibrations, the mean gives a refractive index of 3.833.", "Born charges in e, as means over directions: Mg +1.87, Sn −3.73.", "Static permittivity, with the ions free and the cell held: 21.6. The ions' part comes from the vibration at 192 cm⁻¹, whose kinetic energy is 71% Mg and 29% Sn.", "Optical vibrations at Γ, without the longitudinal shift, in cm⁻¹: 192* (×3), 224 (×3). Those marked * are infrared-active. The lowest one's kinetic energy is 71% Mg and 29% Sn, and the highest one's 100% Mg. With the field that a long polar wave brings, the highest frequency in any direction is 234 cm⁻¹, and that vibration's kinetic energy is 71% Mg and 29% Sn."]}, "run_times": {"this_calculation": ["VASP, r²SCAN finite-field permittivity and Born charges with their ground state (3 atoms, 7×7×7 k-mesh): 38 min on 16 vCPUs (Intel Xeon).", "VASP, r²SCAN forces in one displaced cell for Γ phonons, 2 runs (3 atoms, 6×6×6 k-mesh): 26 to 35 s each on 16 vCPUs.", "Together these used 10 vCPU-hours."]}}